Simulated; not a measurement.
{"subject": "A step of wet etching: the Sn–O bond of Sn(OH)₃–OSi(OH)₃, attacked in water by HF, with 3 further water molecules", "context": "The cluster is a free molecule that stands for one site of a silicate of Sn, with no lattice to hold it. A metal starts with at most four neighbours here, fewer than it has in many solids, and so may react far more easily than its film. Its levels include its uptake of water, which is taken to be fast, so they aren't like for like with a nonmetal's. It can take up only the case's own few waters, which it shares with any second metal, so it may still have too few. The etchant is met in dilute HF. Clusters and etchants are crossed systematically, so this needn't be a workable etch, and one step's rate isn't a film's etch rate.", "cluster_smiles": "O[Si](O)(O)[O:2][Sn:1]([OH])([OH])[OH]", "etchant_smiles": "[FH:3]", "numbered_atoms": "1 is the centre, 2 leaves it, and 3 or an atom like it attacks. Protons on N, O, S and halogens are free to move, so the names are of the starting forms.", "total_charge": 0, "method": {"search": "A learned potential (OrbMol-v2), with a correction for the solvent that we fitted to DFT, searched at random for the complexes, intermediates and saddles, with protons passing directly or by way of the other molecules. It kept only paths on which the named etchant breaks the named bond, though a water may bind the centre too, and which leave the cluster's other bonds whole. So an attack by another of the molecules, on another bond or on a capping group may be faster. It also left out structures with a further bridge to a metal, which can be much lower. Most of that search ran on a quicker network that we taught to copy the potential, which then refined the lowest. A second search tried more of the waters on each metal, and other ways of sharing them and their protons, at the minima and saddles of the likelier paths, and a third did so again at those that then seemed to decide the barrier. DFT converged those that seemed clearly lower, and ωB97M-V chose among them. B3LYP-D4 binds each of a metal's ligands about 10 kJ/mol more weakly than ωB97M-V. That, and its liking for H₃O⁺, were then allowed for in choosing those forms, the paths and the side wells. All structures are closed shells, so no path by way of radicals, or of the solid's own electrons and holes, was searched.", "structures_and_vibrations": "B3LYP-D4 in PySCF, in a C-PCM continuum of water with SMD's radii (but at least 2 Å for metals), then converged the lowest candidates, followed each saddle downhill to both its ends by relaxations in short steps, and gave the vibrations, by differences of its forces. Its basis is def2-SVP on H to F, and def2-TZVP on heavier atoms without the main groups' f functions, with diffuse functions on N, chalcogens and halogens. Every structure, vibration and energy here is from DFT or beyond. ", "energies": "Final energies are single points by PySCF, in the def2-TZVPD basis with density fitting, in SMD's continuum of water at 25 °C, with SMD18's radii for Br and I and at least 2 Å for each metal. Elements past Kr have def2's scalar-relativistic core potentials, and there is no other relativity, no spin–orbit coupling and no counterpoise correction. The second continuum is C-PCM, with 1.2 times the van der Waals radii (1.32 Å for H, and at least 2.4 Å for metals) and no surface tensions. The values in a vacuum are on the same structures. There most ions with two or more negative charges don't bind their last electrons, which only the basis holds in. CCSD(T) is a composite estimate of its basis limit in a vacuum, with ωB97M-V's solvation energy added: Hartree–Fock in quadruple zeta, MP2's correlation extrapolated from triple and quadruple zeta (both by PySCF), and Psi4's DLPNO-CCSD(T) less its local MP2 in triple zeta, with its normal cut-offs, but for a tight one on pairs and looser ones on triples. The bases are jun-cc-pV(n+d)Z for H, B to F and Al to Cl, cc-pwCVnZ for the d block, and aug-cc-pwCVnZ less its highest diffuse shell for the heavier p block, with core potentials from Cu on. The d block's outer cores and the heavier p block's d shells are correlated, and other cores are frozen. On 14 small reactions of ours, the local approximation was 0.014 eV (0.6% of their mean size) from canonical CCSD(T) on average, and at most 0.04 eV (3%), and bound every complex a little too weakly.", "charges_and_bond_orders": "Charges, Wiberg's bond orders (both in intrinsic atomic orbitals) and frontier levels are ωB97M-V's in SMD. Atoms are numbered by their lines in that point's own structure, and angles are in degrees.", "free_energies": "A free energy adds to each method's energy the zero-point and thermal terms of a rigid rotor and harmonic oscillator, with Grimme's free-rotor entropy for soft modes, at 1 mol/L. Each state is the lowest arrangement that was found for it, with no symmetry number or entropy of conformers, so values are for one bond. Changes of conformer and of hydrogen bonds, the moves of protons away from an intermediate's centre or within the reactants' and products' complexes, and a metal's uptake of water are all taken to be fast.", "barriers_and_rates": "The barrier is the largest rise in free energy along the path, from the separate reactants, their complex, or any intermediate that is reached before that rise's top. B3LYP-D4, with estimated thermal terms, judges which minima off the path are so reached. But where such a minimum seemed deep enough to raise the barrier, and its way in lay within about 30 kJ/mol of that top, ωB97M-V at 25 °C settles it for all methods. Every method's barrier is along the path that is lowest by ωB97M-V, which needn't be its own lowest. Rates are Eyring's, with no tunnelling or recrossing. The continuum is that of pure water at 25 °C at every temperature, which is a rough stand-in for a hot or concentrated bath, and its own entropy is counted in the energy. Bringing molecules together costs a gas's entropy here, so a barrier from the separate reactants probably grows too fast with temperature, by roughly 15 kJ/mol in 100 K, and these rates give no reliable activation energy."}, "known_errors": "These calculations missed their check against measurements, in every method. On 31 measured rates of molecules in water, ωB97M-V's barriers are 13 kJ/mol (17%) off on average, which is over a hundredfold in rate. It orders 49 of 53 clearly different pairs of molecules' rates rightly, but its differences are about as far off as the measured ones are large. Against 19 etch rates of Si, Ge and their compounds, each taken as one site's barrier, it's 27 kJ/mol (30%) off, and orders only 16 of 21 clear pairs rightly, so it doesn't predict selectivities. Its 22 activation energies are 30 kJ/mol (51%) too low on average. No molecule tested an oxidation, fluoride's attack on Si, or any bond of Si or Ge but Si–O, and nothing tested HfO₂, ZrO₂, a low-k film or any III–V compound but AlN. For metals, ωB97M-V's barriers are 15 kJ/mol (29%) too low on average for eight exchanges on dissolved Al and Ga. Against nine etch rates of metals' oxides they are 44 (54%) too low, and order only 8 of 14 clear pairs rightly. In our own tests, three new searches in place of the one, with an earlier and less thorough way of following them up, moved 102 barriers by 4 kJ/mol (6%) on average, 13 of them by over 10, and by at most 26. Converging and vibrating the structures again in a triple-zeta basis on every atom moved 21 smaller cases' barriers by 1.2 kJ/mol (1.4%) on average, and by at most 4. The forces leave out the grid's response. Adding it, on a finer grid, moved 34 structures' free energies by 0.3 kJ/mol on average (0.4% of a typical barrier), and by at most 3.", "separate_reactants": {"about": "The zero of every level is the cluster alone at 1 mol/L, and the etchant together with its waters at 1 mol/L, each in the continuum. Its metal has taken up no more water there, so the other levels include any that it then binds.", "cluster": {"centre": "Sn6", "centre's_charge": 2.06, "centre's_neighbours": [{"atoms": "Sn6–O5", "group": "O(Si), which leaves", "length_ang": 1.978, "bond_order": 0.63, "charge": -1.03, "hydrogen_bonds_accepted": 0}, {"atoms": "Sn6–O7", "group": "OH", "length_ang": 1.991, "bond_order": 0.67, "charge": -0.89, "hydrogen_bonds_accepted": 1, "angle_from_the_leaving_atom": 98}, {"atoms": "Sn6–O8", "group": "OH", "length_ang": 1.969, "bond_order": 0.74, "charge": -0.9, "hydrogen_bonds_accepted": 0, "angle_from_the_leaving_atom": 113}, {"atoms": "Sn6–O9", "group": "OH", "length_ang": 1.967, "bond_order": 0.74, "charge": -0.9, "hydrogen_bonds_accepted": 0, "angle_from_the_leaving_atom": 111}], "highest_filled_eV": -11.236, "lowest_empty_eV": -0.272}, "etchant_with_its_waters": {"molecules": "HF + 3 H₂O", "highest_filled_eV": -11.694}}, "mechanism": "binding first: the metal takes a new group, beside its waters or in place of one, and the bond breaks afterwards", "lowest_path_found": [{"point": "the reactants' complex", "molecules": "SiSnH₁₁O₉⁺ + F⁻ + H₂O", "free_energy_at_25_C_kJ_per_mol": {"ωB97M-V": -45.6, "PBE0-D3(BJ)": -37.8, "r²SCAN-D4": -56.7, "LC-ωPBE-D3(BJ)": -43.8, "ωB97M-V in C-PCM": -48.1}, "energy_without_thermal_terms_by_ωB97M-V_kJ_per_mol": -119.3, "centre": "Sn6", "centre's_charge": 1.99, "centre's_neighbours": [{"atoms": "Sn6–O5", "group": "O(Si), which leaves", "length_ang": 2.006, "bond_order": 0.56, "charge": -1.04, "hydrogen_bonds_accepted": 0}, {"atoms": "Sn6–O7", "group": "OH₂", "length_ang": 2.173, "bond_order": 0.36, "charge": -0.74, "hydrogen_bonds_accepted": 0, "angle_from_the_leaving_atom": 86}, {"atoms": "Sn6–O8", "group": "OH₂", "length_ang": 2.162, "bond_order": 0.37, "charge": -0.73, "hydrogen_bonds_accepted": 0, "angle_from_the_leaving_atom": 87}, {"atoms": "Sn6–O9", "group": "OH", "length_ang": 2.012, "bond_order": 0.63, "charge": -0.94, "hydrogen_bonds_accepted": 0, "angle_from_the_leaving_atom": 169}, {"atoms": "Sn6–O11", "group": "OH₂", "length_ang": 2.222, "bond_order": 0.32, "charge": -0.71, "hydrogen_bonds_accepted": 0, "angle_from_the_leaving_atom": 88}, {"atoms": "Sn6–O13", "group": "OH", "length_ang": 2.013, "bond_order": 0.63, "charge": -0.95, "hydrogen_bonds_accepted": 0, "angle_from_the_leaving_atom": 91}]}, {"point": "saddle 1", "what": "Between the two ends of its descents, Sn6–F10 forms, H18 moves from O11 to O5 and H21 moves from F10 to O11.", "unstable_mode_per_cm": "61i", "that_mode_mostly_changes": ["Sn6–F10"], "free_energy_at_25_C_kJ_per_mol": {"ωB97M-V": -0.1, "PBE0-D3(BJ)": 5.8, "r²SCAN-D4": -7.0, "LC-ωPBE-D3(BJ)": 4.7, "ωB97M-V in C-PCM": -3.8}, "energy_without_thermal_terms_by_ωB97M-V_kJ_per_mol": -67.7, "centre": "Sn6", "centre's_charge": 1.98, "centre's_neighbours": [{"atoms": "Sn6–O5", "group": "O(Si), which leaves", "length_ang": 2.048, "bond_order": 0.52, "charge": -1.02, "hydrogen_bonds_accepted": 1}, {"atoms": "Sn6–O7", "group": "OH", "length_ang": 1.997, "bond_order": 0.64, "charge": -0.88, "hydrogen_bonds_accepted": 1, "angle_from_the_leaving_atom": 97}, {"atoms": "Sn6–O8", "group": "OH", "length_ang": 1.984, "bond_order": 0.69, "charge": -0.91, "hydrogen_bonds_accepted": 0, "angle_from_the_leaving_atom": 95}, {"atoms": "Sn6–O9", "group": "OH", "length_ang": 2.001, "bond_order": 0.63, "charge": -0.9, "hydrogen_bonds_accepted": 1, "angle_from_the_leaving_atom": 94}, {"atoms": "Sn6–F10", "group": "FH", "length_ang": 2.857, "bond_order": 0.08, "charge": -0.56, "hydrogen_bonds_accepted": 0, "angle_from_the_leaving_atom": 86}, {"atoms": "Sn6–O12", "group": "OH₂", "length_ang": 2.265, "bond_order": 0.29, "charge": -0.7, "hydrogen_bonds_accepted": 0, "angle_from_the_leaving_atom": 175}], "other_changing_bonds": [{"atoms": "F10–H21", "length_ang": 1.029, "bond_order": 0.54}, {"atoms": "O11–H21", "length_ang": 1.388, "bond_order": 0.28}]}, {"point": "intermediate 1", "what": "an intermediate with the bond whole, and a new group other than water on the metal", "molecules": "SiSnH₉O₈F + 2 H₂O", "free_energy_at_25_C_kJ_per_mol": {"ωB97M-V": -40.9, "PBE0-D3(BJ)": -31.7, "r²SCAN-D4": -50.6, "LC-ωPBE-D3(BJ)": -34.8, "ωB97M-V in C-PCM": -46.7}, "energy_without_thermal_terms_by_ωB97M-V_kJ_per_mol": -117.5, "centre": "Sn6", "centre's_charge": 2.0, "centre's_neighbours": [{"atoms": "Sn6–O5", "group": "OH(Si), which leaves", "length_ang": 2.28, "bond_order": 0.28, "charge": -0.87, "hydrogen_bonds_accepted": 0}, {"atoms": "Sn6–O7", "group": "OH", "length_ang": 2.019, "bond_order": 0.62, "charge": -0.96, "hydrogen_bonds_accepted": 0, "angle_from_the_leaving_atom": 175}, {"atoms": "Sn6–O8", "group": "OH", "length_ang": 2.031, "bond_order": 0.58, "charge": -0.9, "hydrogen_bonds_accepted": 1, "angle_from_the_leaving_atom": 85}, {"atoms": "Sn6–O9", "group": "OH", "length_ang": 2.033, "bond_order": 0.57, "charge": -0.89, "hydrogen_bonds_accepted": 1, "angle_from_the_leaving_atom": 85}, {"atoms": "Sn6–F10", "group": "F", "length_ang": 2.009, "bond_order": 0.47, "charge": -0.68, "hydrogen_bonds_accepted": 0, "angle_from_the_leaving_atom": 86}, {"atoms": "Sn6–O11", "group": "OH₂", "length_ang": 2.199, "bond_order": 0.33, "charge": -0.72, "hydrogen_bonds_accepted": 0, "angle_from_the_leaving_atom": 83}]}, {"point": "saddle 2", "what": "Between the two ends of its descents, Sn6–O5 breaks.", "unstable_mode_per_cm": "51i", "that_mode_mostly_changes": ["O5–Sn6"], "free_energy_at_25_C_kJ_per_mol": {"ωB97M-V": -21.5, "PBE0-D3(BJ)": -15.9, "r²SCAN-D4": -29.7, "LC-ωPBE-D3(BJ)": -16.9, "ωB97M-V in C-PCM": -27.1}, "energy_without_thermal_terms_by_ωB97M-V_kJ_per_mol": -96.5, "centre": "Sn6", "centre's_charge": 2.03, "centre's_neighbours": [{"atoms": "Sn6–O5", "group": "OH(Si), which leaves", "length_ang": 3.241, "bond_order": 0.05, "charge": -0.92, "hydrogen_bonds_accepted": 0}, {"atoms": "Sn6–O7", "group": "OH", "length_ang": 1.992, "bond_order": 0.67, "charge": -0.94, "hydrogen_bonds_accepted": 0, "angle_from_the_leaving_atom": 166}, {"atoms": "Sn6–O8", "group": "OH", "length_ang": 1.999, "bond_order": 0.64, "charge": -0.88, "hydrogen_bonds_accepted": 1, "angle_from_the_leaving_atom": 72}, {"atoms": "Sn6–O9", "group": "OH", "length_ang": 2.002, "bond_order": 0.63, "charge": -0.87, "hydrogen_bonds_accepted": 1, "angle_from_the_leaving_atom": 71}, {"atoms": "Sn6–F10", "group": "F", "length_ang": 2.013, "bond_order": 0.47, "charge": -0.67, "hydrogen_bonds_accepted": 0, "angle_from_the_leaving_atom": 94}, {"atoms": "Sn6–O11", "group": "OH₂", "length_ang": 2.161, "bond_order": 0.37, "charge": -0.72, "hydrogen_bonds_accepted": 0, "angle_from_the_leaving_atom": 77}]}, {"point": "the products' complex", "molecules": "SnH₇O₅F + SiH₄O₄ + H₂O", "free_energy_at_25_C_kJ_per_mol": {"ωB97M-V": -51.7, "PBE0-D3(BJ)": -42.0, "r²SCAN-D4": -61.0, "LC-ωPBE-D3(BJ)": -46.4, "ωB97M-V in C-PCM": -58.6}, "energy_without_thermal_terms_by_ωB97M-V_kJ_per_mol": -125.7, "centre": "Sn6", "centre's_charge": 2.0, "centre's_neighbours": [{"atoms": "Sn6–O5", "group": "OH(Si), which leaves", "length_ang": 4.055, "bond_order": 0, "charge": -0.95, "hydrogen_bonds_accepted": 0}, {"atoms": "Sn6–O7", "group": "OH₂", "length_ang": 2.216, "bond_order": 0.33, "charge": -0.71, "hydrogen_bonds_accepted": 0}, {"atoms": "Sn6–O8", "group": "OH₂", "length_ang": 2.209, "bond_order": 0.33, "charge": -0.72, "hydrogen_bonds_accepted": 0}, {"atoms": "Sn6–O9", "group": "OH", "length_ang": 2.011, "bond_order": 0.63, "charge": -0.95, "hydrogen_bonds_accepted": 0}, {"atoms": "Sn6–F10", "group": "F", "length_ang": 2.016, "bond_order": 0.46, "charge": -0.68, "hydrogen_bonds_accepted": 0}, {"atoms": "Sn6–O11", "group": "OH", "length_ang": 2.034, "bond_order": 0.56, "charge": -0.9, "hydrogen_bonds_accepted": 1}, {"atoms": "Sn6–O13", "group": "OH", "length_ang": 2.046, "bond_order": 0.54, "charge": -0.86, "hydrogen_bonds_accepted": 2}]}], "barrier": {"at_25_C_kJ_per_mol": {"ωB97M-V": 48.2, "PBE0-D3(BJ)": 43.6, "r²SCAN-D4": 49.7, "LC-ωPBE-D3(BJ)": 48.5, "ωB97M-V in C-PCM": 51.6}, "range_over_the_methods_kJ_per_mol": 8.0, "that_range_as_percent_of_ωB97M-V's_barrier": 17, "by_ωB97M-V_it_runs": "from intermediate 2, a side well that is reached more easily than that top, to saddle 2", "its_parts_by_ωB97M-V_kJ_per_mol": {"energy_in_a_vacuum": 34.6, "the_continuum": 13.4, "zero_point_energy": -1.0, "thermal_enthalpy": -2.4, "minus_T_times_entropy": 3.6}, "the_same_rise_by_the_structures'_B3LYP-D4_kJ_per_mol": 45.0}, "rates": [{"celsius": 25, "barrier_by_ωB97M-V_kJ_per_mol": 48.2, "log10_of_the_rate_per_second_with_1_mol_per_L_of_etchant": {"ωB97M-V": 4.4, "PBE0-D3(BJ)": 5.2, "r²SCAN-D4": 4.1, "LC-ωPBE-D3(BJ)": 4.3, "ωB97M-V in C-PCM": 3.8}}, {"celsius": 80, "barrier_by_ωB97M-V_kJ_per_mol": 48.8, "log10_of_the_rate_per_second_with_1_mol_per_L_of_etchant": {"ωB97M-V": 5.6, "PBE0-D3(BJ)": 6.4, "r²SCAN-D4": 5.5, "LC-ωPBE-D3(BJ)": 5.7, "ωB97M-V in C-PCM": 5.1}}], "another_path": {"mechanism": "binding first: the metal takes a new group, beside its waters or in place of one, and the bond breaks afterwards", "points": ["the reactants' complex", {"point": "saddle 3", "what": "Between the two ends of its descents, Sn6–F10 forms.", "unstable_mode_per_cm": "105i", "that_mode_mostly_changes": ["Sn6–F10"], "free_energy_at_25_C_kJ_per_mol": {"ωB97M-V": 2.0, "PBE0-D3(BJ)": 6.2, "r²SCAN-D4": -8.6, "LC-ωPBE-D3(BJ)": 5.8, "ωB97M-V in C-PCM": 1.8}, "energy_without_thermal_terms_by_ωB97M-V_kJ_per_mol": -79.0, "centre": "Sn6", "centre's_charge": 2.0, "centre's_neighbours": [{"atoms": "Sn6–O5", "group": "O(Si), which leaves", "length_ang": 1.972, "bond_order": 0.63, "charge": -1.02, "hydrogen_bonds_accepted": 0}, {"atoms": "Sn6–O7", "group": "OH", "length_ang": 1.978, "bond_order": 0.7, "charge": -0.92, "hydrogen_bonds_accepted": 0, "angle_from_the_leaving_atom": 109}, {"atoms": "Sn6–O8", "group": "OH₂", "length_ang": 2.176, "bond_order": 0.37, "charge": -0.72, "hydrogen_bonds_accepted": 0, "angle_from_the_leaving_atom": 88}, {"atoms": "Sn6–O9", "group": "OH", "length_ang": 1.975, "bond_order": 0.71, "charge": -0.93, "hydrogen_bonds_accepted": 0, "angle_from_the_leaving_atom": 139}, {"atoms": "Sn6–F10", "group": "F", "length_ang": 2.909, "bond_order": 0.07, "charge": -0.69, "hydrogen_bonds_accepted": 3, "angle_from_the_leaving_atom": 78}, {"atoms": "Sn6–O12", "group": "OH₂", "length_ang": 2.199, "bond_order": 0.35, "charge": -0.71, "hydrogen_bonds_accepted": 0, "angle_from_the_leaving_atom": 90}]}, {"point": "intermediate 2", "what": "an intermediate with the bond whole, and a new group other than water on the metal", "molecules": "SiSnH₉O₈F + 2 H₂O", "free_energy_at_25_C_kJ_per_mol": {"ωB97M-V": -69.7, "PBE0-D3(BJ)": -58.2, "r²SCAN-D4": -76.0, "LC-ωPBE-D3(BJ)": -64.8, "ωB97M-V in C-PCM": -78.6}, "energy_without_thermal_terms_by_ωB97M-V_kJ_per_mol": -144.5, "centre": "Sn6", "centre's_charge": 2.01, "centre's_neighbours": [{"atoms": "Sn6–O5", "group": "O(Si), which leaves", "length_ang": 2.023, "bond_order": 0.54, "charge": -1.05, "hydrogen_bonds_accepted": 0}, {"atoms": "Sn6–O7", "group": "OH", "length_ang": 2.017, "bond_order": 0.62, "charge": -0.95, "hydrogen_bonds_accepted": 0, "angle_from_the_leaving_atom": 166}, {"atoms": "Sn6–O8", "group": "OH₂", "length_ang": 2.216, "bond_order": 0.32, "charge": -0.72, "hydrogen_bonds_accepted": 0, "angle_from_the_leaving_atom": 87}, {"atoms": "Sn6–O9", "group": "OH", "length_ang": 2.044, "bond_order": 0.56, "charge": -0.91, "hydrogen_bonds_accepted": 1, "angle_from_the_leaving_atom": 93}, {"atoms": "Sn6–F10", "group": "F", "length_ang": 2.007, "bond_order": 0.47, "charge": -0.68, "hydrogen_bonds_accepted": 0, "angle_from_the_leaving_atom": 92}, {"atoms": "Sn6–O11", "group": "OH₂", "length_ang": 2.18, "bond_order": 0.35, "charge": -0.72, "hydrogen_bonds_accepted": 0, "angle_from_the_leaving_atom": 83}]}, {"point": "saddle 4", "what": "Between the two ends of its descents, H21 moves from O11 to O12 and H23 moves from O12 to O5.", "unstable_mode_per_cm": "624i", "that_mode_mostly_changes": ["O12–H23", "O5–H23"], "free_energy_at_25_C_kJ_per_mol": {"ωB97M-V": -32.5, "PBE0-D3(BJ)": -26.6, "r²SCAN-D4": -48.7, "LC-ωPBE-D3(BJ)": -29.2, "ωB97M-V in C-PCM": -39.0}, "energy_without_thermal_terms_by_ωB97M-V_kJ_per_mol": -102.5, "centre": "Sn6", "centre's_charge": 1.99, "centre's_neighbours": [{"atoms": "Sn6–O5", "group": "OH(Si), which leaves", "length_ang": 2.175, "bond_order": 0.36, "charge": -0.94, "hydrogen_bonds_accepted": 0}, {"atoms": "Sn6–O7", "group": "OH", "length_ang": 2.026, "bond_order": 0.61, "charge": -0.96, "hydrogen_bonds_accepted": 0, "angle_from_the_leaving_atom": 175}, {"atoms": "Sn6–O8", "group": "OH₂", "length_ang": 2.229, "bond_order": 0.31, "charge": -0.72, "hydrogen_bonds_accepted": 0, "angle_from_the_leaving_atom": 84}, {"atoms": "Sn6–O9", "group": "OH", "length_ang": 2.042, "bond_order": 0.56, "charge": -0.9, "hydrogen_bonds_accepted": 1, "angle_from_the_leaving_atom": 87}, {"atoms": "Sn6–F10", "group": "F", "length_ang": 2.011, "bond_order": 0.46, "charge": -0.68, "hydrogen_bonds_accepted": 0, "angle_from_the_leaving_atom": 88}, {"atoms": "Sn6–O11", "group": "OH", "length_ang": 2.046, "bond_order": 0.56, "charge": -0.9, "hydrogen_bonds_accepted": 1, "angle_from_the_leaving_atom": 84}], "other_changing_bonds": [{"atoms": "O5–H23", "length_ang": 1.205, "bond_order": 0.42}, {"atoms": "O12–H23", "length_ang": 1.218, "bond_order": 0.41}]}, "intermediate 1", "saddle 2", "the products' complex"], "barrier_at_25_C_kJ_per_mol": {"ωB97M-V": 48.2, "PBE0-D3(BJ)": 44.0, "r²SCAN-D4": 48.1, "LC-ωPBE-D3(BJ)": 49.5, "ωB97M-V in C-PCM": 51.6}}, "net_reaction": {"about": "That bond's reaction with the neutral reagent, between separate molecules in the continuum with no explicit water, each at 1 mol/L but for water, which is pure. Against eight measured equilibria, ωB97M-V's net reactions are 28 kJ/mol (109%) too favourable for the four in which HF replaces a borate's OH, and 6 (47%) off on average for the rest. Against the NBS tables (Wagman et al., J. Phys. Chem. Ref. Data 11, Suppl. 2, 1982), ωB97M-V in SMD hydrates a lone HF 14 kJ/mol (43%) too weakly, and a water 4 kJ/mol (16%) too strongly, which by itself makes the side with HF too high.", "smiles": "F + O[Si](O)(O)[O][Sn]([OH])([OH])[OH] >> O[Si](O)(O)O + [OH][Sn]([OH])([OH])[F]", "free_energy_at_25_C_kJ_per_mol": {"ωB97M-V": -30.5, "PBE0-D3(BJ)": -28.9, "r²SCAN-D4": -33.4, "LC-ωPBE-D3(BJ)": -30.2, "CCSD(T)": -26.1, "ωB97M-V in C-PCM": -25.8}, "energy_without_thermal_terms_by_ωB97M-V_kJ_per_mol": -14.9}, "starts_in_the_search": 10747, "series": ["M(OH)₃–OSi(OH)₃, in which what changes is the element M", "Sn(OH)₃–OSi(OH)₃ with each etchant"], "structures_ang": {"the separate cluster": ["O 0.504 0.751 -1.901", "Si 0.842 1.477 -0.471", "O 2.439 1.799 -0.317", "O 0.208 2.984 -0.417", "O 0.300 0.541 0.753", "Sn -0.671 -1.180 0.846", "O -0.505 -1.707 -1.067", "O -2.489 -0.993 1.578", "O 0.161 -2.402 2.144", "H 0.115 -0.151 -1.858", "H 3.061 1.056 -0.338", "H -0.752 3.082 -0.500", "H -1.252 -2.238 -1.394", "H -3.032 -0.382 1.050", "H 1.071 -2.635 1.892"], "the reactants' complex": ["O 0.734 3.164 -1.675", "Si 0.213 1.614 -1.541", "O 1.157 0.794 -2.580", "O -1.397 1.521 -1.950", "O 0.275 1.048 -0.038", "Sn -0.718 -0.171 1.208", "O -0.477 -1.696 -0.321", "O 1.210 -0.721 2.015", "O -1.673 -1.657 2.170", "F 1.509 -1.622 -1.749", "O -2.573 0.349 0.100", "O 3.044 -1.146 0.287", "O -0.998 1.326 2.524", "H 0.223 3.856 -1.229", "H 1.330 -0.161 -2.341", "H -1.698 1.756 -2.840", "H -0.633 -2.602 -0.010", "H 1.968 -0.888 1.332", "H -2.078 -1.331 2.990", "H 2.532 -1.325 -0.551", "H -2.343 0.779 -0.773", "H -3.152 -0.407 -0.097", "H 0.375 -1.701 -0.923", "H 3.550 -0.336 0.116", "H -1.568 1.045 3.258", "H 1.188 -1.485 2.616"], "saddle 1": ["O 0.999 1.641 -2.361", "Si 1.327 1.759 -0.765", "O 2.927 2.121 -0.754", "O 0.481 2.968 -0.042", "O 1.014 0.356 0.008", "Sn -0.568 -0.279 1.144", "O -1.719 -0.897 -0.366", "O 0.557 -0.971 2.625", "O -1.195 1.572 1.575", "F 0.144 -2.912 0.294", "O 2.096 -1.976 -0.762", "O -2.214 -1.140 2.440", "O -1.412 0.480 -2.711", "H 0.112 1.245 -2.571", "H 3.339 2.318 0.101", "H -0.228 2.659 0.574", "H -1.503 -1.824 -0.571", "H 1.851 -1.027 -0.586", "H -2.162 1.649 1.618", "H 1.494 -0.826 2.412", "H 0.995 -2.598 -0.192", "H 2.085 -2.081 -1.727", "H -2.802 -1.770 1.986", "H -1.919 -1.578 3.258", "H -2.140 1.118 -2.767", "H -1.560 -0.006 -1.860"], "intermediate 1": ["O 1.078 2.552 -0.833", "Si -0.206 2.262 0.121", "O -1.654 2.404 -0.583", "O -0.046 3.323 1.351", "O -0.102 0.672 0.650", "Sn -1.265 -1.239 0.213", "O -2.291 -2.889 -0.337", "O 0.332 -2.180 1.043", "O -2.510 -0.024 -0.838", "F -2.182 -0.910 1.970", "O -0.033 -1.239 -1.608", "O 2.211 0.139 -1.448", "O 2.235 -0.360 1.228", "H 1.544 1.767 -1.209", "H -2.111 1.522 -0.757", "H -0.802 3.469 1.939", "H -1.869 -3.689 0.013", "H 0.075 -2.579 1.890", "H -3.431 -0.161 -0.562", "H 2.716 -0.248 2.061", "H 0.839 -0.732 -1.586", "H -0.513 -0.926 -2.394", "H 2.937 -0.058 -2.059", "H 2.530 -0.076 -0.541", "H 0.810 0.402 0.985", "H 1.707 -1.203 1.294"], "saddle 2": ["O -0.098 3.856 0.906", "Si -0.040 2.424 0.104", "O 1.318 2.462 -0.810", "O -1.424 2.370 -0.750", "O -0.040 1.109 1.084", "Sn -1.500 -1.596 0.058", "O -2.155 -3.166 -0.979", "O 0.172 -2.125 1.016", "O -2.573 -0.004 -0.509", "F -2.599 -1.820 1.730", "O -0.204 -1.106 -1.601", "O 2.161 -0.101 -1.280", "O 2.190 -0.432 1.359", "H 0.720 4.185 1.307", "H 1.682 1.599 -1.114", "H -1.894 1.492 -0.719", "H -2.892 -3.604 -0.521", "H -0.066 -2.538 1.864", "H -3.339 0.109 0.078", "H 2.809 -0.627 2.078", "H 0.738 -0.746 -1.458", "H -0.616 -0.549 -2.285", "H 2.866 -0.431 -1.858", "H 2.433 -0.284 -0.344", "H 0.823 0.693 1.317", "H 1.526 -1.171 1.329"], "the products' complex": ["O -4.068 1.727 0.664", "Si -2.561 1.184 0.358", "O -2.171 1.672 -1.181", "O -2.527 -0.443 0.458", "O -1.474 1.899 1.328", "Sn 1.537 -0.083 -0.530", "O 0.421 1.330 -1.821", "O 2.626 -1.582 0.673", "O 3.160 1.099 -0.647", "F 2.072 -1.074 -2.202", "O 0.907 0.786 1.198", "O 0.641 -3.128 1.403", "O -0.148 -1.240 -0.436", "H -4.527 1.432 1.465", "H -2.717 1.348 -1.915", "H -1.657 -0.834 0.160", "H 0.842 2.203 -1.898", "H 1.986 -2.268 1.049", "H 3.700 0.866 -1.419", "H 0.113 -2.541 0.809", "H 1.585 1.382 1.555", "H -0.547 1.510 1.318", "H -0.543 1.491 -1.614", "H 0.310 -2.956 2.299", "H -0.283 -1.711 -1.274", "H 3.322 -2.070 0.200"], "saddle 3": ["O 0.580 2.027 0.857", "Si 0.800 1.608 -0.718", "O 0.428 2.961 -1.555", "O 2.354 1.214 -1.054", "O -0.199 0.381 -1.103", "Sn -0.906 -1.281 -0.311", "O -1.918 -2.272 -1.691", "O -2.640 -0.136 0.332", "O -0.831 -2.282 1.391", "F 0.858 -0.314 1.791", "O -2.131 2.172 1.340", "O 0.880 -2.357 -1.012", "O 2.764 -1.169 0.324", "H 0.698 1.204 1.423", "H 0.551 2.968 -2.516", "H 2.685 0.373 -0.663", "H -2.831 -1.948 -1.764", "H -2.459 0.796 0.730", "H -0.201 -1.745 1.924", "H -3.212 -0.608 0.962", "H -1.156 2.267 1.209", "H -2.534 2.895 0.834", "H 1.034 -2.275 -1.969", "H 1.717 -2.012 -0.555", "H 3.530 -1.589 0.743", "H 2.138 -0.878 1.053"], "intermediate 2": ["O -2.843 -2.142 0.728", "Si -1.399 -1.766 0.041", "O -0.282 -2.526 0.996", "O -1.375 -2.325 -1.498", "O -1.037 -0.199 0.096", "Sn -0.312 1.138 -1.238", "O 0.659 2.647 -2.160", "O 1.705 0.408 -0.681", "O -0.397 -0.194 -2.785", "F -2.149 1.859 -1.602", "O -0.204 2.428 0.517", "O 0.631 1.345 2.710", "O 1.777 -0.884 1.612", "H -3.649 -1.933 0.232", "H -0.336 -3.483 1.136", "H -0.985 -1.663 -2.134", "H 0.445 2.653 -3.106", "H 2.401 1.085 -0.716", "H 0.320 3.235 0.381", "H 2.596 -1.307 1.914", "H 0.116 2.003 1.390", "H 0.464 -0.285 -3.223", "H 1.053 0.496 2.431", "H -0.109 1.089 3.283", "H 1.112 -1.605 1.478", "H 1.798 -0.073 0.199"], "saddle 4": ["O -2.888 -1.730 1.134", "Si -1.453 -1.579 0.365", "O -0.270 -2.353 1.217", "O -1.687 -2.155 -1.130", "O -0.910 -0.031 0.290", "Sn -0.162 1.208 -1.334", "O 0.694 2.269 -2.832", "O 1.825 0.376 -0.760", "O -0.317 -0.443 -2.526", "F -2.058 1.799 -1.653", "O 0.134 2.603 0.133", "O -0.001 1.098 2.216", "O 1.931 -0.746 1.641", "H -2.920 -1.632 2.098", "H -0.396 -3.270 1.503", "H -1.202 -1.610 -1.823", "H 0.807 3.198 -2.578", "H 1.900 -0.059 0.144", "H 0.879 3.183 -0.092", "H 2.763 -1.128 1.961", "H 0.208 1.883 1.618", "H -0.637 -0.200 -3.409", "H -0.529 0.465 1.320", "H 0.848 0.607 2.313", "H 1.279 -1.482 1.587", "H 2.163 -0.270 -1.403"]}, "run_times": ["search by a learned potential (OrbMol-v2) plus a model of solvation (26 atoms): 519 s on 32 vCPUs (Intel Xeon).", "convergence of saddles, with the descents to their ends, by B3LYP-D4 in C-PCM water, in PySCF, 4 runs (26 atoms): 601 to 729 s each on 8 vCPUs (AMD EPYC, Intel Xeon).", "relaxation of the lowest candidates by B3LYP-D4 in C-PCM water, in PySCF, 5 runs (15 to 26 atoms): 231 to 530 s each on 8 vCPUs (AMD EPYC, Intel Xeon).", "search by a learned potential (OrbMol-v2) plus a model of solvation, 5 runs (11 to 26 atoms): 125 to 1,343 s each on 16 vCPUs (AMD EPYC, Intel Xeon).", "vibrations by B3LYP-D4 in C-PCM water, in PySCF, 8 runs (26 atoms): 456 to 1,006 s each on 32 vCPUs (AMD EPYC, Intel Xeon).", "def2-TZVPD single points in PySCF, in four functionals in SMD water, and in ωB97M-V also in C-PCM and a vacuum, 8 runs (26 atoms): 501 to 676 s each on 8 vCPUs (AMD EPYC, Intel Xeon).", "vibrations by B3LYP-D4 in C-PCM water, in PySCF (15 atoms): 227 s on 16 vCPUs (AMD EPYC).", "relaxation of the lowest candidates by B3LYP-D4 in C-PCM water, in PySCF, 8 runs (2 to 11 atoms): 12 to 130 s each on 4 vCPUs (AMD EPYC, Intel Xeon).", "vibrations by B3LYP-D4 in C-PCM water, in PySCF, 5 runs (2 to 11 atoms): 7 to 119 s each on 4 vCPUs (AMD EPYC, Intel Xeon).", "def2-TZVPD single points in PySCF, in four functionals in SMD water, and in ωB97M-V also in C-PCM and a vacuum, 6 runs (2 to 15 atoms): 11 to 347 s each on 4 vCPUs (AMD EPYC, Intel Xeon).", "search by a learned potential (OrbMol-v2) plus a model of solvation, 3 runs (2 to 9 atoms): 11 to 213 s each on 4 vCPUs (AMD EPYC)."]}